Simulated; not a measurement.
{"formula": "K2Tl2CdF6", "space_group": "C2/m", "property": "refractive index and optical absorption", "method": {"name": "r²SCAN by independent particles, moved to HSE06's gap, without excitons, local fields, phonons or spin–orbit coupling", "program": "dft", "known_error": "In our tests on 54 crystals with direct gaps over 1.2 eV, it missed the refractive index measured below the gap by 3% on average, while Abbe numbers were about a quarter too high, and absorption near the edge was often only half the measured."}, "notes": ["If p, d or f levels of Tl form a band edge, spin–orbit coupling mixes them, which can brighten a weak or forbidden transition, though not one that parity forbids, and can shrink the spread between polarisations.", "The onsets share the error of HSE06's gap. In our tests on ten halides of Tl or Pb, HSE06 without spin–orbit coupling missed the measured gap by 0.3 eV on average, either way.", "In our tests on five halides of Tl or Pb, HSE06's gap with the coupling was 0.4 to 1.0 eV narrower than the measured one.", "Coordinates of k are in the reciprocal axes of the conventional cell.", "The remaining notes are on the crystal's structure and ground state.", "Without spin–orbit coupling, the gap in r²SCAN of a halide of Tl or Pb is typically about 10% too narrow.", "With spin–orbit coupling a gap in r²SCAN is usually too narrow, so it needn't be nearer the real one than the gap without."], "caution": "Some of these results are doubtful; see the notes after them.", "values": {"refractive_index_at_long_wavelengths": 1.65, "electronic_permittivity": 2.74, "refractive_index_at_589_nm": 1.69, "refractive_index_at_589_nm_by_polarisation": {"nearly perpendicular to the ab plane": 1.68, "along b": 1.68, "at 10° from a": 1.71}, "birefringence_at_long_wavelengths": 0.022, "birefringence_at_589_nm": 0.029, "abbe_number": 28, "onset_of_direct_absorption_at_1_per_μm_eV": 5.05, "onset_above_band_gap_eV": 0.35, "onset_of_direct_absorption_at_10_per_μm_eV": 5.2, "direct_absorption_at_589_nm_per_μm": 0, "efficiency_of_an_ideal_solar_cell_0.5_μm_thick_by_direct_absorption_percent": 0.0}, "structure": {"cell": {"a": 6.607, "b": 10.9, "c": 6.489, "beta": 107.33}, "sites": [["K", "4g", 0, 0.3442, 0], ["Tl", "4h", 0, 0.1749, 0.5], ["Cd", "2a", 0, 0, 0], ["F", "4i", 0.1997, 0, 0.7687], ["F", "8j", 0.2002, 0.1502, 0.1929]], "relaxed_in": "r²SCAN", "starting_structure": "a calculated one from the Alexandria database"}, "ground_state": {"method": "r²SCAN", "program": "dft", "energy_above_hull_meV_per_atom": 46, "magnetic_order": "none"}, "notes_on_the_results": {"notes": ["Every transition is moved up by 0.71 eV, which makes the least direct gap 4.71 eV, as in HSE06. That is also its band gap, to within 0.02 eV.", "The transition across r²SCAN's least direct gap, at the zone-boundary point k = (0, 0, 0.5), is forbidden or nearly so: its Kane energy 2|p|²/m is under 0.01 eV. The first transition at that point whose mean Kane energy is 1 eV or more lies 0.67 eV higher.", "Direct absorption that is under 1 per μm, but can still matter in a thick piece, begins at the least direct gap of 4.71 eV.", "Some polarisation reaches 1 per μm at 5.03 eV, and at 5.36 eV all of them do, a spread of 0.33 eV. The first polarisation lies along a and the last perpendicular to the ab plane, 88° apart.", "Up to 12 eV, the mean ε₂, smoothed by 0.1 eV, has 5 peaks, of which the lowest in energy and the most prominent are 2.9 at 5.4 eV, 2.5 at 6.3 eV, 3.2 at 7.8 eV and 1.6 at 9.1 eV.", "Spin–orbit coupling, which is left out, narrows the least direct gap by 0.12 eV, and may move the onsets by as much."]}, "run_times": {"this_property": ["HSE06 single point with band energies (11 atoms, 3×3×3 k-mesh, bands at 7 k-points): 7 s on 16 vCPUs (AMD EPYC).", "r²SCAN single point with independent-particle optics (11 atoms, 84 k-points, 97 bands, k·p interpolation between the k-points): 46 s on 4 vCPUs (Intel Xeon).", "r²SCAN single point with independent-particle optics (11 atoms, 84 k-points, 1 k-point for the optics, 23 empty bands): 17 s on 4 vCPUs (Intel Xeon).", "Together these used 6.1 vCPU-minutes."]}}